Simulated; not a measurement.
{"formula": "Ta6W2Mo", "space_group": "C2/m", "property": "relaxed structure and formation energy", "method": {"name": "r²SCAN", "program": "dft", "known_error": "On alloys and other crystals with few anions or none in our tests, it missed measured formation enthalpies by 0.05 eV per atom and volumes by 1.5% on average. Its competing phases and elements may have used any of our builds. Put on one zero, their energies agreed within 0.13 meV per atom in nine of ten, but about one magnetic run in fifty ended in another state."}, "notes": ["A learned potential took the relaxation's first steps, and DFT finished it. No distortion of lower symmetry was looked for, except any that an order of spins or orbitals brings, so the crystal may be unstable against one.", "The values with spin–orbit coupling rest on a further run, with no atom moved. All the others leave it out.", "The hull is built from a list of measured and predicted phases of these elements, in the same method. Most of those were relaxed by a learned potential and then loosely by DFT, which in a few left the potential's cell as it was.", "In our tests the cohesive energies of 22 transition metals missed by 0.4 eV per atom on average, and a compound carries its elements' errors in proportion.", "The states at the Fermi level are averaged over about 0.1 eV.", "A label such as Ta1 counts that element's sites, in the structure's order.", "The formation energy is relative to bcc Ta, bcc W and bcc Mo.", "Our list of phases has no other structure of this formula, so none was compared."], "values": {"formation_energy_eV_per_atom": -0.065, "energy_above_hull_meV_per_atom": 41, "cohesive_energy_eV_per_atom": 7.77, "band_gap_eV": 0.0, "states_at_fermi_level_per_eV_per_atom": 0.84, "unenhanced_sommerfeld_coefficient_mJ_per_K2_per_mol_of_atoms": 1.99, "density_g_per_cm3": 16.62, "volume_Å3_per_atom": 17.19, "magnetic_order": "none", "formation_energy_with_spin_orbit_eV_per_atom": -0.064, "band_gap_with_spin_orbit_eV": 0.0, "states_at_fermi_level_with_spin_orbit_per_eV_per_atom": 0.87, "dimensions_of_bonding": 3, "is_polar": false, "nearest_neighbours_Å": {"Ta–W": 2.76, "Ta–Mo": 2.78}, "neighbours": {"Ta1": "3 W (2 at 2.76 and 1 at 3.33 Å), 10 Ta at 2.85 to 3.33 Å and 1 Mo at 3.23 Å", "Ta2": "3 W (2 at 2.81 and 1 at 3.38 Å) and 11 Ta at 2.85 to 3.31 Å", "Ta3": "3 Mo (2 at 2.78 and 1 at 3.28 Å), 4 W (2 at 2.79, 1 at 3.20 and 1 at 3.23 Å) and 7 Ta (4 at 2.85, 1 at 3.21 and 2 at 3.25 Å)", "W": "10 Ta (6 at 2.76 to 2.81 and 4 at 3.20 to 3.38 Å), 2 Mo at 2.80 Å and 2 W at 3.25 Å", "Mo": "8 Ta (4 at 2.78, 2 at 3.23 and 2 at 3.28 Å), 4 W at 2.80 Å and 2 Mo at 3.25 Å"}, "lowest_mixture_of_other_formulas": [{"formula": "Ta2W", "space_group": "I4/mmm", "share_of_atoms": 0.556, "formation_energy_eV_per_atom": -0.079, "structure_is_from": "Alexandria"}, {"formula": "Ta5Mo2", "space_group": "C2/m", "share_of_atoms": 0.259, "formation_energy_eV_per_atom": -0.141, "structure_is_from": "Alexandria"}, {"formula": "Ta3WMo", "space_group": "C2/m", "share_of_atoms": 0.185, "formation_energy_eV_per_atom": -0.139, "structure_is_from": "Alexandria"}], "energy_above_that_mixture_meV_per_atom": 41}, "structure": {"cell": {"a": 10.229, "b": 3.245, "c": 9.778, "beta": 107.54}, "sites": [["Ta", "4i", 0.0085, 0, 0.3326], ["Ta", "4i", 0.3308, 0, 0.4371], ["Ta", "4i", 0.336, 0, 0.1109], ["W", "4i", 0.3333, 0, 0.7832], ["Mo", "2a", 0, 0, 0]], "relaxed_in": "r²SCAN", "before_relaxation": {"source": "a calculated one from the Alexandria database", "space_group": "C2/m", "cell": {"a": 10.281, "b": 3.25, "c": 9.834, "beta": 107.47}, "sites": [["Ta", "4i", 0.0075, 0, 0.3323], ["Ta", "4i", 0.3311, 0, 0.4376], ["Ta", "4i", 0.3355, 0, 0.1106], ["W", "4i", 0.3332, 0, 0.7829], ["Mo", "2a", 0, 0, 0]]}}, "notes_on_the_results": {"notes": ["No lower state came from starting with parallel or opposed spins."]}, "run_times": {"relaxation_and_ground_state": ["The learned potential PET-MAD, first guess at the structure, which DFT may not use (9 atoms): 13 s on 4 vCPUs (AMD EPYC).", "r²SCAN single point, 2 runs (9 atoms): 13 s (225 k-points, light settings) and 16 s (80 k-points, spin-polarised) on 4 vCPUs (AMD EPYC).", "r²SCAN single point, 19 runs (9 atoms): from 7 s to 13 s (both of those: 225 k-points, spin-polarised, light settings) on 16 vCPUs (AMD EPYC), summing to 3.0 min.", "r²SCAN relaxation, 2 runs (9 atoms): 12 s (288 k-points, 6 steps) and 18 s (576 k-points, 4 steps) on 16 vCPUs (AMD EPYC).", "r²SCAN single point with band energies (9 atoms, 288 k-points, bands at 390 k-points): 13 s on 16 vCPUs (AMD EPYC).", "r²SCAN single point with density of states (9 atoms, 135 k-points, 1,080-point k-mesh for the density of states): 15 s on 16 vCPUs (AMD EPYC).", "r²SCAN+SOC single point with density of states (9 atoms, 135 k-points, 1,080-point k-mesh for the density of states): 42 s on 16 vCPUs (AMD EPYC).", "Together these used 77 vCPU-minutes."]}}